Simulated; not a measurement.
{"formula": "CaZnP", "space_group": "C2/m", "property": "lattice thermal conductivity", "of": {"temperature_K": 300}, "method": {"name": "the phonons' Boltzmann equation with three-phonon, four-phonon and isotope scattering, and wave-like tunnelling between branches, on forces from r²SCAN", "program": "The DFT code, phono3py 4.13 and FourPhonon 1.3, with our own scripts for the force constants", "known_error": "In our test of r²SCAN near 300 K on 44 crystals that are bonded in three dimensions, it lay typically 13% above single crystals' measured values and 50% above polycrystals', and one in ten was off by a factor of 2."}, "notes": ["The crystal is taken as perfectly ordered, and any mixing of its elements on one kind of site, as in a solid solution, would usually lower the conductivity, and greatly if their masses differ widely.", "The conductivity is a mean over directions, for the perfect lattice as it is at 0 K, whether or not that survives to this temperature.", "The force constants were fitted to the forces in 244 randomly displaced supercells, with Born charges found by perturbation theory with r²SCAN.", "The strongest bonds set the cubic forces' share, which says little of a loosely held atom.", "The carriers' medians are weighted by the heat that each mode carries, and that of the free path needn't be the product of the other two. These medians follow whichever modes still carry the heat, so more scattering can raise them.", "Branches are counted from the lowest at each wavevector.", "The phonons' mesh has 1,890 wavevectors, and a listed mode's share of the heat is that of all its equivalent wavevectors together. The modes nearest Γ also stand for the longer waves that the mesh misses, so their shares, and those of the lowest frequencies, depend on the mesh.", "Tunnelling between branches is in the conductivity, and is left out of the shares of the heat and of the medians.", "Wavevectors q are in the reciprocal axes of the conventional cell."], "structure": {"cell": {"a": 9.803, "b": 4.07, "c": 6.455, "beta": 100.68}, "sites": [["Ca", "4i", 0.1206, 0, 0.293], ["Zn", "4i", 0.3845, 0, 0.0663], ["P", "4i", 0.1757, 0, 0.7516]], "relaxed_in": "r²SCAN", "starting_structure": "a calculated one from the Open Quantum Materials Database"}, "values": {"conductivity_W_per_m_K": 5.1, "conductivity_by_axis_W_per_m_K": {"a": 6.3, "b": 5.0, "c": 4.2}, "principal_conductivities_W_per_m_K": [4.0, 5.0, 6.3], "isotopically_pure_conductivity_W_per_m_K": 5.2, "conductivity_in_100_nm_grains_W_per_m_K": 3.4, "conductivity_by_axis_within_one_100_nm_grain_W_per_m_K": {"a": 4.3, "b": 3.4, "c": 2.7}, "frequency_below_which_heat_is_carried_in_100_nm_grains_cm-1": {"50%": 73, "90%": 191}, "percent_of_heat_by_the_lowest_three_branches_in_100_nm_grains": 77, "lattice_thermal_diffusivity_mm2_per_s": 2.8, "isochoric_heat_capacity_MJ_per_m3_K": 1.82, "heat_carriers": {"median_free_path_nm": 33, "median_speed_km_per_s": 2.8, "median_lifetime_ps": 11, "percent_of_heat_capacity_that_carries_half_the_heat": 1.2}, "frequency_below_which_heat_is_carried_cm-1": {"50%": 60, "90%": 169}, "percent_of_heat_by_frequency_cm-1": {"0 to 25": 12, "25 to 50": 29, "50 to 75": 24, "75 to 100": 16, "100 to 125": 4, "125 to 150": 2, "150 to 175": 4, "175 to 200": 4, "200 to 225": 2, "over 225": 3}, "percent_of_heat_by_branch": {"1": 33, "2": 24, "3": 28, "4": 1, "5": 1, "6": 1, "7 to 18": 14}, "modes_that_carry_the_most_heat": [{"branch": 1, "at": "q = (0, 0, 1/9)", "equivalent_wavevectors": 2, "frequency_cm-1": 15, "speed_km_per_s": 2.5, "lifetime_ps": 260, "percent_of_heat": 2.3}, {"branch": 3, "at": "q = (0, 1/15, 0)", "equivalent_wavevectors": 2, "frequency_cm-1": 31, "speed_km_per_s": 5.5, "lifetime_ps": 49, "percent_of_heat": 2.0}, {"branch": 3, "at": "q = (1/7, 1/15, 0)", "equivalent_wavevectors": 4, "frequency_cm-1": 41, "speed_km_per_s": 5.5, "lifetime_ps": 28, "percent_of_heat": 1.9}, {"branch": 3, "at": "q = (0, 1/15, 1/9)", "equivalent_wavevectors": 4, "frequency_cm-1": 41, "speed_km_per_s": 5.0, "lifetime_ps": 31, "percent_of_heat": 1.8}, {"branch": 3, "at": "q = (0, 0, 1/9)", "equivalent_wavevectors": 2, "frequency_cm-1": 28, "speed_km_per_s": 4.9, "lifetime_ps": 52, "percent_of_heat": 1.7}, {"branch": 1, "at": "q = (0, 1/15, 0)", "equivalent_wavevectors": 2, "frequency_cm-1": 14, "speed_km_per_s": 2.6, "lifetime_ps": 170, "percent_of_heat": 1.5}, {"branch": 3, "at": "q = (1/7, 0, 0)", "equivalent_wavevectors": 2, "frequency_cm-1": 31, "speed_km_per_s": 6.2, "lifetime_ps": 34, "percent_of_heat": 1.5}, {"branch": 3, "at": "q = (1/7, 0, −1/9)", "equivalent_wavevectors": 2, "frequency_cm-1": 40, "speed_km_per_s": 6.0, "lifetime_ps": 33, "percent_of_heat": 1.5}], "heat_capacity_weighted_anharmonic_linewidth_percent_of_frequency": 1.8, "cubic_forces_at_classical_thermal_displacements_percent_of_harmonic": 19, "four_phonon_percent_of_heat_carrying_phonons_scattering": 5, "tunnelling_percent_of_conductivity": 3}, "ground_state": {"method": "r²SCAN", "program": "dft", "energy_above_hull_meV_per_atom": 75, "magnetic_order": "none"}, "notes_on_the_results": {"notes": ["The direction of the lowest principal value lies 8° from the normal to a and b.", "The conductivity would be 5% higher without four-phonon scattering, and 2% lower in the relaxation-time approximation.", "Our own correction for the longest sound waves, which phono3py's mesh samples poorly, gives 11% of the conductivity.", "The grains' walls are taken to scatter every phonon. The conductivity in grains includes 0.15 W/(m K) of tunnelling, which was calculated again with the walls' scattering added to the modes' widths. The values by axis within one grain include tunnelling.", "By the fitted force constants, the lowest optical mode at Γ is 121 cm⁻¹, with 86% of its kinetic energy on Zn and 13% on Ca; and the lowest mode of the waves that double the cell, at q = (0, 0, 1/2), is 44 cm⁻¹, moving the atoms mostly along b, with 55% of its kinetic energy on Zn, 24% on Ca and 21% on P. A mode can be low because its atoms are heavy, so these shares needn't show which atom is held most loosely.", "A separate calculation of its harmonic spectrum, by frozen waves, found no imaginary mode at its own wavevectors.", "The remaining notes are on the crystal's structure and ground state.", "At its size, the gap in r²SCAN is typically 20 to 40% too narrow, by our tests, and can be under half the real one."]}, "run_times": {"this_property": ["Drawing of randomly displaced supercells: 1 s on 4 vCPUs (AMD EPYC).", "r²SCAN single point, 228 runs: from 7 s (18 atoms, 18 k-points) to 31 s (30 atoms, 12 k-points) on 4 vCPUs, summing to 60 min.", "r²SCAN single point, 20 runs: from 7 s (18 atoms, 45 k-points) to 21 s (30 atoms, 3×3×3 k-mesh) on 16 vCPUs, summing to 3.5 min.", "r²SCAN DFPT permittivity and Born charges with their ground state (6 atoms, 192 k-points, further k-points of its own for the field's response): 34 s on 16 vCPUs (AMD EPYC).", "phono3py and FourPhonon, phonon Boltzmann transport with three-phonon scattering and randomly sampled four-phonon processes, after a fit of force constants to given forces (6 atoms, 1,890 three-phonon q-points): 6.2 min on 16 vCPUs (AMD EPYC).", "Together these used 6.8 vCPU-hours."]}}